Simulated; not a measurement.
{"series": "Binding of L, with a charge of −1, to give Ru(III) with 3 × L, at a net charge of 0", "what_changes": "the ligand L", "about": "These values are gathered from the members' own records, and the series may have further members that aren't given here. A pair of members is compared in the methods that have both. The methods disagree on it if two put it in opposite orders, each by more than any stated margin, and it's otherwise too close to tell if one is within that margin. Signs are counted likewise. A percentage is null where the mean size is within the margin. Agreement between methods doesn't show that they're right.", "quantities": [{"quantity": "log₁₀ K of binding, with 12 outer waters", "methods_and_checks": ["Single points in def2-TZVPD and SMD water, with any CCSD(T) in a local approximation (DLPNO) and near its basis limit, on B3LYP-D4's structures and vibrations of the lowest forms that a learned potential proposed, at 25 °C. Any CCSD(T) has ωB97M-V's outer waters. All methods share their arrangements, which scatter by about 6 kJ/mol a solute, so small differences between members may be chance. Against 553 binding constants that were measured, or follow from measured constants, ωB97M-V's values with 12 outer waters were 2.5 powers of ten off on average (50% of their mean size), with a mean error of +1.8. The other methods' average misses were: PBE0-D3(BJ) 3.3, r²SCAN-D4 2.9, CCSD(T) 2.5 (on 131). Between like-charged cases that differ only in the ion or the ligand, the 2741 changes were off by 67% of their measured mean size, and 92% of the 1754 of a power of ten or more had the right sign. Within one oxidation state, the 2708 changes were off by 67% of their measured mean size, and 92% of the 1736 of a power of ten or more had the right sign. The check of ωB97M-V, whose marks were 2 powers of ten, 50% and 85%, was missed."], "members": [{"member": "acetate, as C₂H₃O₂⁻", "note": "[Ru(C₂H₃O₂)₂(H₂O)₄]⁺ + C₂H₃O₂⁻ ⇌ [Ru(C₂H₃O₂)₃(H₂O)₃] + H₂O.", "ωB97M-V": 1.8, "PBE0-D3(BJ)": 1.7, "r²SCAN-D4": 1.9}, {"member": "fluoride, as F⁻", "note": "[RuF₂(H₂O)₄]⁺ + F⁻ ⇌ [RuF₃(H₂O)₃] + H₂O.", "ωB97M-V": -0.6, "PBE0-D3(BJ)": -1.8, "r²SCAN-D4": -1.2}, {"member": "glycinate, as C₂H₄NO₂⁻", "note": "[Ru(C₂H₄NO₂)₂(H₂O)₂]⁺ + C₂H₄NO₂⁻ ⇌ [Ru(C₂H₄NO₂)₃] + 2 H₂O.", "ωB97M-V": 9.2, "PBE0-D3(BJ)": 9.2, "r²SCAN-D4": 8.0}, {"member": "nitrate, as NO₃⁻", "note": "[Ru(NO₃)₂(H₂O)₄]⁺ + NO₃⁻ ⇌ [Ru(NO₃)₃(H₂O)₃] + H₂O.", "ωB97M-V": 3.6, "PBE0-D3(BJ)": 2.6, "r²SCAN-D4": 4.0}, {"member": "peroxide, as HO₂⁻", "note": "[Ru(HO₂)₂(H₂O)₄]⁺ + HO₂⁻ ⇌ [Ru(HO₂)₃(H₂O)₃] + H₂O.", "ωB97M-V": 6.2, "PBE0-D3(BJ)": 6.3, "r²SCAN-D4": 7.3}, {"member": "phosphate, as H₂PO₄⁻", "note": "[Ru(H₂PO₄)₂(H₂O)₄]⁺ + H₂PO₄⁻ ⇌ [Ru(H₂PO₄)₃(H₂O)₃] + H₂O.", "ωB97M-V": -1.8, "PBE0-D3(BJ)": -1.4, "r²SCAN-D4": -2.4}], "agreement": {"margin": 0.5, "all methods": {"on_each_member's_sign": {"agree": 6, "disagree": 0}, "on_each_pair's_order": {"agree": 14, "disagree": 0, "too_close_to_tell": 1}}, "PBE0-D3(BJ) against ωB97M-V": {"on_each_member's_sign": {"agree": 6, "disagree": 0}, "on_each_pair's_order": {"agree": 14, "disagree": 0, "too_close_to_tell": 1}, "mean_difference": -0.3, "mean_absolute_difference_as_percent_of_the_mean_size": 12.1, "mean_absolute_difference_in_changes_between_members_as_percent_of_their_mean_size": 14.8}, "r²SCAN-D4 against ωB97M-V": {"on_each_member's_sign": {"agree": 6, "disagree": 0}, "on_each_pair's_order": {"agree": 15, "disagree": 0}, "mean_difference": -0.133, "mean_absolute_difference_as_percent_of_the_mean_size": 17.2, "mean_absolute_difference_in_changes_between_members_as_percent_of_their_mean_size": 19.7}}}, {"quantity": "log₁₀ K of binding, with no outer waters", "methods_and_checks": ["Single points in def2-TZVPD and SMD water, with any CCSD(T) in a local approximation (DLPNO) and near its basis limit, on B3LYP-D4's structures and vibrations of the lowest forms that a learned potential proposed, at 25 °C. Each species' form was chosen by ωB97M-V, allowing for outer waters, and so needn't be its lowest without them, or in another method. Against 553 binding constants that were measured, or follow from measured constants, ωB97M-V's values with no outer waters were 9.3 powers of ten off on average (185% of their mean size), with a mean error of +9.3. The other methods' average misses were: PBE0-D3(BJ) 10.0, r²SCAN-D4 10.1, LC-ωPBE-D3(BJ) 10.4, CCSD(T) 9.1 (on 188). Between like-charged cases that differ only in the ion or the ligand, the 2741 changes were off by 121% of their measured mean size, and 93% of the 1754 of a power of ten or more had the right sign. Within one oxidation state, the 2708 changes were off by 120% of their measured mean size, and 93% of the 1736 of a power of ten or more had the right sign. The check of ωB97M-V, whose marks were 2 powers of ten, 50% and 85%, was missed."], "members": [{"member": "acetate, as C₂H₃O₂⁻", "note": "[Ru(C₂H₃O₂)₂(H₂O)₄]⁺ + C₂H₃O₂⁻ ⇌ [Ru(C₂H₃O₂)₃(H₂O)₃] + H₂O.", "ωB97M-V": 10.7, "PBE0-D3(BJ)": 11.5, "r²SCAN-D4": 12.4, "LC-ωPBE-D3(BJ)": 10.7}, {"member": "fluoride, as F⁻", "note": "[RuF₂(H₂O)₄]⁺ + F⁻ ⇌ [RuF₃(H₂O)₃] + H₂O.", "ωB97M-V": 14.6, "PBE0-D3(BJ)": 14.3, "r²SCAN-D4": 15.6, "LC-ωPBE-D3(BJ)": 13.8}, {"member": "glycinate, as C₂H₄NO₂⁻", "note": "[Ru(C₂H₄NO₂)₂(H₂O)₂]⁺ + C₂H₄NO₂⁻ ⇌ [Ru(C₂H₄NO₂)₃] + 2 H₂O.", "ωB97M-V": 19.2, "PBE0-D3(BJ)": 20.3, "r²SCAN-D4": 19.9, "LC-ωPBE-D3(BJ)": 20.6}, {"member": "nitrate, as NO₃⁻", "note": "[Ru(NO₃)₂(H₂O)₄]⁺ + NO₃⁻ ⇌ [Ru(NO₃)₃(H₂O)₃] + H₂O.", "ωB97M-V": 3.9, "PBE0-D3(BJ)": 3.5, "r²SCAN-D4": 5.1, "LC-ωPBE-D3(BJ)": 2.8}, {"member": "peroxide, as HO₂⁻", "note": "[Ru(HO₂)₂(H₂O)₄]⁺ + HO₂⁻ ⇌ [Ru(HO₂)₃(H₂O)₃] + H₂O.", "ωB97M-V": 15.1, "PBE0-D3(BJ)": 16.0, "r²SCAN-D4": 18.3, "LC-ωPBE-D3(BJ)": 14.7}, {"member": "phosphate, as H₂PO₄⁻", "note": "[Ru(H₂PO₄)₂(H₂O)₄]⁺ + H₂PO₄⁻ ⇌ [Ru(H₂PO₄)₃(H₂O)₃] + H₂O.", "ωB97M-V": 7.8, "PBE0-D3(BJ)": 8.1, "r²SCAN-D4": 8.3, "LC-ωPBE-D3(BJ)": 8.0}], "agreement": {"margin": 0.5, "all methods": {"on_each_member's_sign": {"agree": 6, "disagree": 0}, "on_each_pair's_order": {"agree": 14, "disagree": 0, "too_close_to_tell": 1}}, "PBE0-D3(BJ) against ωB97M-V": {"on_each_member's_sign": {"agree": 6, "disagree": 0}, "on_each_pair's_order": {"agree": 14, "disagree": 0, "too_close_to_tell": 1}, "mean_difference": 0.4, "mean_absolute_difference_as_percent_of_the_mean_size": 5.3, "mean_absolute_difference_in_changes_between_members_as_percent_of_their_mean_size": 11.3}, "r²SCAN-D4 against ωB97M-V": {"on_each_member's_sign": {"agree": 6, "disagree": 0}, "on_each_pair's_order": {"agree": 14, "disagree": 0, "too_close_to_tell": 1}, "mean_difference": 1.38, "mean_absolute_difference_as_percent_of_the_mean_size": 11.6, "mean_absolute_difference_in_changes_between_members_as_percent_of_their_mean_size": 16.3}, "LC-ωPBE-D3(BJ) against ωB97M-V": {"on_each_member's_sign": {"agree": 6, "disagree": 0}, "on_each_pair's_order": {"agree": 14, "disagree": 0, "too_close_to_tell": 1}, "mean_difference": -0.117, "mean_absolute_difference_as_percent_of_the_mean_size": 5.5, "mean_absolute_difference_in_changes_between_members_as_percent_of_their_mean_size": 15.5}}}, {"quantity": "the product's shortest bond from the centre to that ligand, in Å", "methods_and_checks": ["B3LYP-D4 in C-PCM water, with no outer waters. Each species' form was chosen by ωB97M-V, allowing for outer waters, and so needn't be its lowest without them, or in another method."], "members": [{"member": "acetate, as C₂H₃O₂⁻", "note": "In [Ru(C₂H₃O₂)₃(H₂O)₃].", "B3LYP-D4": 2.016}, {"member": "fluoride, as F⁻", "note": "In [RuF₃(H₂O)₃].", "B3LYP-D4": 1.952}, {"member": "glycinate, as C₂H₄NO₂⁻", "note": "In [Ru(C₂H₄NO₂)₃].", "B3LYP-D4": 2.008}, {"member": "nitrate, as NO₃⁻", "note": "In [Ru(NO₃)₃(H₂O)₃].", "B3LYP-D4": 2.011}, {"member": "peroxide, as HO₂⁻", "note": "In [Ru(HO₂)₃(H₂O)₃].", "B3LYP-D4": 1.929}, {"member": "phosphate, as H₂PO₄⁻", "note": "In [Ru(H₂PO₄)₃(H₂O)₃].", "B3LYP-D4": 2.01}]}]}